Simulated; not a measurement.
{"formula": "Ba3ZrTi2O9", "space_group": "P-3m1", "property": "infrared spectrum", "method": {"name": "r²SCAN, from the harmonic vibrations at Γ and the Born charges", "program": "dft", "known_error": "In our tests of r²SCAN on 200 measured infrared and Raman lines of 41 crystals, half of the frequencies were within 1.6% and nine in ten within 7%, soft ones worst, but no intensity was compared with a measurement."}, "notes": ["By symmetry, the optical modes are 4A1g + 5Eg, seen in Raman spectra alone; 7A2u + 9Eu, seen in infrared spectra alone; and 2A1u + A2g, seen in neither.", "Only a few kinds of bond are examined in naming a mode's motion, so it may also stretch others.", "The lines are at their harmonic, transverse frequencies, and a negative one is imaginary. Stability away from Γ wasn't calculated. Intensities are areas, averaged over directions and for a mole of the formula as it's written. A relative one has the largest as 100, and is null where symmetry forbids the line. Brackets give the direction of the field that is absorbed. Only the main shares of the kinetic energy are given.", "The remaining notes are on the crystal's structure and ground state.", "The gap in r²SCAN is typically 20 to 30% too narrow, by our tests."], "caution": "Some of these results are doubtful; see the notes after them.", "values": {"infrared_active_lines": 16, "strongest_line_cm-1": null, "as_calculated_for_the_unstable_structure": {"strongest_line_cm-1": null, "its_intensity_km_per_mol": null, "total_intensity_km_per_mol": 27907, "highest_polar_longitudinal_frequency_cm-1": 743, "lines": [{"frequency_cm-1": -123, "symmetry": "Eu (⊥ c)", "relative_intensity": 100, "raman_active": false, "kinetic_energy": "O 61%, Ti 32%", "motion": "stretches Ti–O"}, {"frequency_cm-1": -58, "symmetry": "A2u (∥ c)", "relative_intensity": 49, "raman_active": false, "kinetic_energy": "O 58%, Ti 25%", "motion": "stretches Ti–O"}, {"frequency_cm-1": 103, "symmetry": "A1g", "relative_intensity": null, "raman_active": true, "kinetic_energy": "Ba 96%"}, {"frequency_cm-1": 114, "symmetry": "Eu (⊥ c)", "relative_intensity": 0, "raman_active": false, "kinetic_energy": "Ba 95%"}, {"frequency_cm-1": 115, "symmetry": "Eg", "relative_intensity": null, "raman_active": true, "kinetic_energy": "Ba 96%"}, {"frequency_cm-1": 115, "symmetry": "A2u (∥ c)", "relative_intensity": 3, "raman_active": false, "kinetic_energy": "Ba 84%"}, {"frequency_cm-1": 157, "symmetry": "Eu (⊥ c)", "relative_intensity": 2, "raman_active": false, "kinetic_energy": "Ba 45%, O 22%, Zr 18%"}, {"frequency_cm-1": 159, "symmetry": "A2u (∥ c)", "relative_intensity": 1, "raman_active": false, "kinetic_energy": "Ba 46%, O 21%, Ti 19%"}, {"frequency_cm-1": 194, "symmetry": "A1u", "relative_intensity": null, "raman_active": false, "kinetic_energy": "O 100%"}, {"frequency_cm-1": 194, "symmetry": "Eg", "relative_intensity": null, "raman_active": true, "kinetic_energy": "O 89%"}, {"frequency_cm-1": 195, "symmetry": "A2g", "relative_intensity": null, "raman_active": false, "kinetic_energy": "O 100%"}, {"frequency_cm-1": 196, "symmetry": "Eu (⊥ c)", "relative_intensity": 0, "raman_active": false, "kinetic_energy": "O 89%"}, {"frequency_cm-1": 269, "symmetry": "Eu (⊥ c)", "relative_intensity": 0, "raman_active": false, "kinetic_energy": "O 100%"}, {"frequency_cm-1": 271, "symmetry": "A1u", "relative_intensity": null, "raman_active": false, "kinetic_energy": "O 100%"}, {"frequency_cm-1": 283, "symmetry": "Eu (⊥ c)", "relative_intensity": 0, "raman_active": false, "kinetic_energy": "Zr 55%, O 22%, Ti 21%"}, {"frequency_cm-1": 305, "symmetry": "A2u (∥ c)", "relative_intensity": 0, "raman_active": false, "kinetic_energy": "Zr 47%, Ti 34%"}, {"frequency_cm-1": 330, "symmetry": "A1g", "relative_intensity": null, "raman_active": true, "kinetic_energy": "Ti 65%, O 32%"}, {"frequency_cm-1": 342, "symmetry": "Eg", "relative_intensity": null, "raman_active": true, "kinetic_energy": "Ti 73%, O 26%"}, {"frequency_cm-1": 385, "symmetry": "Eg", "relative_intensity": null, "raman_active": true, "kinetic_energy": "O 87%"}, {"frequency_cm-1": 395, "symmetry": "Eu (⊥ c)", "relative_intensity": 1, "raman_active": false, "kinetic_energy": "O 98%"}, {"frequency_cm-1": 418, "symmetry": "Eu (⊥ c)", "relative_intensity": 2, "raman_active": false, "kinetic_energy": "O 92%", "motion": "stretches Ti–O"}, {"frequency_cm-1": 444, "symmetry": "A2u (∥ c)", "relative_intensity": 1, "raman_active": false, "kinetic_energy": "O 94%"}, {"frequency_cm-1": 454, "symmetry": "A1g", "relative_intensity": null, "raman_active": true, "kinetic_energy": "O 72%, Ti 27%"}, {"frequency_cm-1": 472, "symmetry": "A2u (∥ c)", "relative_intensity": 2, "raman_active": false, "kinetic_energy": "O 94%"}, {"frequency_cm-1": 477, "symmetry": "Eu (⊥ c)", "relative_intensity": 8, "raman_active": false, "kinetic_energy": "O 96%"}, {"frequency_cm-1": 477, "symmetry": "Eg", "relative_intensity": null, "raman_active": true, "kinetic_energy": "O 96%", "motion": "stretches Zr–O and Ti–O"}, {"frequency_cm-1": 734, "symmetry": "A2u (∥ c)", "relative_intensity": 0, "raman_active": false, "kinetic_energy": "O 97%", "motion": "stretches Ti–O"}, {"frequency_cm-1": 771, "symmetry": "A1g", "relative_intensity": null, "raman_active": true, "kinetic_energy": "O 96%", "motion": "stretches Ti–O and Zr–O"}]}}, "structure": {"cell": {"a": 5.742, "c": 7.042}, "sites": [["Ba", "1a", 0, 0, 0], ["Ba", "2d", "1/3", "2/3", 0.3275], ["Zr", "1b", 0, 0, 0.5], ["Ti", "2d", "1/3", "2/3", 0.8375], ["O", "3e", 0.5, 0, 0], ["O", "6i", 0.1719, 0.8281, 0.674]], "relaxed_in": "r²SCAN", "starting_structure": "a calculated one from the Alexandria database"}, "ground_state": {"method": "r²SCAN", "program": "dft", "energy_above_hull_meV_per_atom": 6, "magnetic_order": "none"}, "notes_on_the_results": {"notes": ["The mode at 123i cm⁻¹ would give the strongest line if its frequency were real. No line or strength counts as a value, since the structure is unstable.", "The Born charges, as means over directions and each element's atoms, are 2.73 for Ba, 6.74 for Zr, 6.76 for Ti and −3.16 for O. A line's dipole needn't follow from the mean Born charges, since their principal values run from −5.46 to −2.04 for O.", "An imaginary frequency means that in r²SCAN the crystal would distort along that vibration. Moving the atoms along the vibration at 123i cm⁻¹ would lower the space group to Cm or C2, or further, depending on how its components are combined."]}, "run_times": {"this_property": ["r²SCAN DFPT Γ-point phonons, permittivity and Born charges with their ground state (15 atoms, 100 k-points, further k-points of its own for the field's response): 43 s on 16 vCPUs (AMD EPYC)."]}}